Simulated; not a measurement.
{"formula": "LiBiMnBr6", "space_group": "P-31c", "property": "altermagnetism and spin splitting", "method": {"name": "r²SCAN+U+rVV10 (U = 1.7 eV on Mn)", "program": "dft", "known_error": "Its classing of a given order agreed with a second analysis for all 137 antiferromagnets in our tests, so it is as sure as the calculated order and structure."}, "notes": ["The values leave out spin–orbit coupling.", "The remaining notes are on the crystal's structure and ground state.", "In our tests on five chlorides and bromides, the gap in r²SCAN with a U was up to 1.5 eV too narrow.", "With spin–orbit coupling a gap in r²SCAN+U+rVV10 is usually too narrow, so it needn't be nearer the real one than the gap without.", "r²SCAN+U+rVV10 can choose the wrong magnetic order, or give one to a crystal that really has none."], "structure": {"cell": {"a": 6.904, "c": 12.413}, "sites": [["Li", "2b", 0, 0, 0], ["Bi", "2c", "1/3", "2/3", 0.25], ["Mn", "2d", "2/3", "1/3", 0.25], ["Br", "12i", 0.0196, 0.3471, 0.623]], "relaxed_in": "r²SCAN+U+rVV10 (U = 1.7 eV on Mn)", "starting_structure": "a guess, made by putting other elements into a known structure and scaling its cell"}, "values": {"is_altermagnet": false, "largest_spin_moment_within_a_sphere_μB": 4.56}, "ground_state": {"method": "r²SCAN+U+rVV10", "program": "dft", "energy_above_hull_meV_per_atom": 21, "magnetic_order": "antiferromagnetic"}, "notes_on_the_results": {"notes": ["In the calculated order, spins are parallel out to 6.90 Å, and opposed in all of the Mn–Mn pairs at 7.38 Å and in all at 10.10 Å. The real crystal's pattern can be another.", "It isn't an altermagnet, since an inversion takes one spin's atoms to the other's, which makes the two spins' bands the same at every k-point. None of the orders that were searched is one."]}}